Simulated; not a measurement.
{"formula": "Sb2OF8", "space_group": "P2/c", "property": "refractive index and optical absorption", "method": {"name": "r²SCAN+rVV10 by independent particles, moved to HSE06's gap, without excitons, local fields, phonons or spin–orbit coupling", "program": "dft", "known_error": "In our tests on 54 crystals with direct gaps over 1.2 eV, it missed the refractive index measured below the gap by 3% on average, while Abbe numbers were about a quarter too high, and absorption near the edge was often only half the measured."}, "notes": ["Local fields would lower the index and the absorption most for light polarised perpendicular to its chains. If p, d or f levels of Sb form a band edge, spin–orbit coupling mixes them, which can brighten a weak or forbidden transition, though not one that parity forbids, and can shrink the spread between polarisations.", "The remaining notes are on the crystal's structure and ground state.", "The gap of a halide in r²SCAN+rVV10 is typically 25 to 35% too narrow, by our tests."], "caution": "The crystal's structure or ground state is in some doubt; see the notes after the results.", "structure": {"cell": {"a": 8.007, "b": 4.954, "c": 15.787, "beta": 106.1}, "sites": [["Sb", "4g", 0.0156, 0.0565, 0.154], ["Sb", "4g", 0.4174, 0.2582, 0.625], ["O", "4g", 0.1901, 0.0889, 0.6142], ["F", "2e", 0, 0.7731, 0.25], ["F", "2f", 0.5, 0.9056, 0.25], ["F", "4g", -0.0046, 0.4055, 0.1112], ["F", "4g", 0.1726, 0.0879, 0.928], ["F", "4g", 0.156, 0.185, 0.275], ["F", "4g", 0.3335, 0.4057, 0.5131], ["F", "4g", 0.3447, 0.552, 0.6811], ["F", "4g", 0.3567, 0.3942, 0.8488], ["F", "4g", 0.4914, 0.0682, 0.0892]], "relaxed_in": "r²SCAN+rVV10", "starting_structure": "a calculated one from the Materials Project"}, "values": {"refractive_index_at_long_wavelengths": 1.54, "electronic_permittivity": 2.38, "refractive_index_at_589_nm": 1.56, "refractive_index_at_589_nm_by_polarisation": {"along b": 1.54, "at 47° from c": 1.54, "at 31° from a": 1.59}, "birefringence_at_long_wavelengths": 0.043, "birefringence_at_589_nm": 0.048, "abbe_number": 48, "onset_of_direct_absorption_at_1_per_μm_eV": 4.8, "onset_above_band_gap_eV": 0.15, "onset_of_direct_absorption_at_10_per_μm_eV": 5.48, "direct_absorption_at_589_nm_per_μm": 0, "efficiency_of_an_ideal_solar_cell_0.5_μm_thick_by_direct_absorption_percent": 0.0}, "ground_state": {"method": "r²SCAN+rVV10", "program": "dft", "energy_above_hull_meV_per_atom": 60, "magnetic_order": "none"}, "notes_on_the_results": {"notes": ["Every transition is moved up by 1.31 eV, which makes the least direct gap 4.65 eV, as in HSE06. That is also its band gap.", "The transition across r²SCAN+rVV10's least direct gap, at Γ, is weak: its Kane energy 2|p|²/m is 0.05 eV, as a mean over polarisations. That is summed over the 2 transitions within about 0.03 eV of the lowest. No transition at that point up to 3.0 eV higher has a mean Kane energy of 1 eV.", "Some polarisation reaches 1 per μm at 4.74 eV, and at 5.00 eV all of them do, a spread of 0.27 eV. The first polarisation lies along b and the last at 42° from c, 90° apart.", "Up to 12 eV, the mean ε₂, smoothed by 0.1 eV, has 5 peaks, of which the lowest in energy and the most prominent are 0.64 at 5.6 eV, 1.0 at 7.8 eV, 1.3 at 10.0 eV and 2.9 at 11.5 eV.", "The onsets share the error of HSE06's gap. In our tests on crystals other than halides to which it gave 4 to 6 eV, HSE06 missed 14 measured band gaps by 0.4 eV on average, nearly always too narrow, and 28 edges of absorption by as much, either way.", "The remaining notes are on the crystal's structure and ground state.", "The crystal's relaxation moved far from the starting structure."]}, "run_times": {"this_property": ["HSE06 single point with band energies (44 atoms, 8 k-points, bands at 4 k-points): 39 s on 16 vCPUs (AMD EPYC).", "r²SCAN+rVV10 single point with independent-particle optics (44 atoms, 36 k-points, 18-point k-mesh for the optics, 314 bands, k·p interpolation between the k-points): 1.9 min on 16 vCPUs (Intel Xeon).", "r²SCAN+rVV10 single point with independent-particle optics (44 atoms, 36 k-points, 1 k-point for the optics, 68 empty bands): 55 s on 16 vCPUs (Intel Xeon).", "Together these used 56 vCPU-minutes."]}}